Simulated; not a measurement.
{"material": "amorphous SiO₂/largely crystalline HfO₂ with an oxide layer of 50% Ca and 50% Sm", "family": "dipole layers between amorphous silica and largely crystalline hafnia", "design": {"dopant": "Sm", "codopant": "Ca", "share": 50}, "added_cations_1e14_per_cm2": {"Ca": 3.63, "Sm": 3.63}, "method": "Learned potentials made this structure. NEP89 quenched the two films, and PET-MAD relaxed them, and then, with every mass set to 25 u, melted the middle of the stack at 5000 K, held it at 3200 K for 4.5 ps, cooled it to 1400 K in 9 ps and then to 100 K, and relaxed it. r²SCAN in our DFT code at 500 eV (PAW, Γ point, dipole correction) then relaxed it for up to 12 steps, towards 0.12 eV/Å. Atoms tagged 0 stayed where the potentials put them, and those tagged 2 moved as one body. The undoped stacks' and crystalline oxides' values were calculated beforehand in our DFT code, with the same PAW files. A threshold shift is the vacuum step of a blank, which is the same stack with a layer of HfO₂, less this stack's. The learned potential is poor for open 4f shells, so it melted Y in place of Sm, and only the DFT relaxation tells the two apart. There Sm is trivalent, with its 4f electrons held in the core, so their levels are left out of the gap.", "check_against_measurements": "This method missed its check: for six elements, differences between mean shifts were 0.32 V off, where 0.25 was allowed and predicting no change gives 0.44. That supports a large change's direction, and not its size. The other quantities are unchecked. No measured shift was compared for Ca. No measured shift was compared for Sm.", "limits": "There is no silicon channel, gate metal or fixed charge, and the layer was put at the interface by hand. The potentials have no explicit long-range electrostatics. PET-MAD's energies favour large dipoles more than r²SCAN's do, so it probably exaggerates differences between layers. The slab's free faces can set its gap. The melt's height is fixed by an assumed volume for each oxide, which the added thickness mostly repeats.", "note": "This is one small glass. Its step scatters from glass to glass by 0.6 to 1.2 V, depending on the layer, so only the mean of many is a prediction. A state's shares are as our DFT code divides it among the atoms, and another division would give other shares.", "caution": "Some of these results are doubtful; see the notes after them.", "zero_of_the_shifts": "The blank only adds HfO₂ to HfO₂, which should shift nothing, yet its vacuum step lies 0.26 ± 0.05 V from that of the stack with no layer, for an unknown cause. So the zero of these shifts is unsure by about that much, and those from the blank were mostly more negative than the measured ones.", "threshold_shift_of_all_cells_V": {"mean": -0.645, "standard_error": 0.078, "cells": 128, "mean_from_the_stack_with_no_layer": -0.38}, "r2SCAN": {"vacuum_step_hafnia_less_silica_eV": 0.059, "slab_gap_eV": 3.808, "highest_filled_state_shares": {"O": 0.96, "Si": 0.0, "Hf": 0.04, "Sm": 0.0, "Ca": 0.0}, "lowest_empty_state_shares": {"O": 0.6, "Si": 0.12, "Hf": 0.06, "Sm": 0.13, "Ca": 0.08}, "threshold_shift_V": -1.065, "largest_force_left_eV_per_angstrom": 0.114, "dopants": {"Ca": {"effective_coordination_number": 5.15, "oxygen_bond_angstrom": 2.402, "share_of_its_oxygens_on_Si": 0.53, "share_of_its_oxygens_on_Hf": 0.53}, "Sm": {"effective_coordination_number": 5.66, "oxygen_bond_angstrom": 2.364, "share_of_its_oxygens_on_Si": 0.55, "share_of_its_oxygens_on_Hf": 0.65}}, "Si_O_Si_bridges": 42, "oxygens_on_one_Si": 12, "O_O_bonds": 0}, "structure_from_the_learned_potentials": {"cell_angstrom": [10.5, 10.5, 29.0], "elements": "O Si O Si O O O O O O Si O Si O O O O Si O Si O O O Si O O Si O O O O Si Si Si O O Si O Si O O O O O O O Si Si Si O Si O Si Si O Si O O O O Si O Si Si O O O O O O Si O O Hf O O Hf Hf Hf Hf O Hf O O Hf O Hf Hf Hf Hf O Hf O O O Hf O O Hf Hf O O O O O O O O O O O Hf Hf O O O O O Hf O Hf Hf O Hf Hf O O O Hf O O O O O O O Hf O O O O O O O O O O Sm Ca O Ca O Sm O O O Sm Sm O Ca Ca O", "tags": "011100111010010010100100011001100000111000110001110100000111101111111011211212222112122221111221122112222122121211212221211211122221121111121211111111111111111111", "positions_angstrom": [[3.092, 1.121, 7.649], [1.07, 7.553, 12.021], [5.28, 6.016, 9.918], [5.352, 1.075, 10.912], [2.183, 6.984, 5.858], [3.866, 6.94, 7.898], [1.825, 2.256, 9.654], [9.708, 8.712, 9.193], [2.283, 0.869, 11.793], [9.058, 6.115, 8.567], [2.748, 10.034, 10.907], [5.565, 9.463, 7.491], [1.804, 0.98, 8.614], [0.105, 7.005, 10.782], [3.583, 2.873, 5.835], [0.832, 9.074, 6.496], [8.918, 0.759, 9.832], [8.568, 6.41, 7.057], [1.925, 10.127, 9.511], [7.041, 9.083, 8.052], [3.903, 4.361, 8.132], [8.918, 9.365, 11.711], [1.005, 6.893, 8.169], [4.42, 4.039, 6.618], [9.868, 6.897, 6.167], [6.196, 7.477, 12.129], [6.79, 4.474, 13.584], [9.535, 0.22, 5.488], [8.294, 2.97, 8.118], [10.036, 2.269, 12.609], [4.334, 10.241, 10.618], [8.001, 0.454, 6.021], [0.483, 0.132, 6.223], [3.167, 1.306, 6.044], [6.786, 10.088, 5.283], [8.024, 4.979, 6.434], [2.773, 5.247, 11.658], [6.619, 4.992, 12.016], [8.921, 3.368, 12.159], [7.524, 7.674, 7.299], [7.779, 2.079, 5.842], [0.487, 0.898, 7.67], [7.235, 9.102, 9.656], [9.524, 4.851, 12.426], [7.997, 10.326, 7.55], [5.934, 3.531, 6.824], [3.774, 6.914, 6.254], [7.971, 2.08, 9.516], [2.657, 2.297, 11.055], [2.246, 8.626, 11.599], [7.532, 3.424, 6.766], [4.182, 5.707, 12.27], [3.947, 5.738, 9.005], [5.308, 9.598, 5.894], [4.627, 8.132, 5.542], [0.841, 7.464, 6.646], [4.285, 0.281, 5.476], [6.424, 1.53, 9.717], [4.255, 2.339, 10.867], [6.015, 0.834, 12.318], [8.72, 9.667, 10.134], [4.343, 5.45, 5.79], [10.225, 7.157, 9.186], [5.574, 6.128, 11.518], [8.356, 3.144, 10.671], [1.722, 6.121, 12.532], [2.299, 3.68, 11.92], [2.727, 5.605, 10.087], [7.722, 3.16, 13.297], [1.712, 0.873, 5.412], [1.977, 0.956, 15.314], [7.672, 5.671, 14.244], [3.722, 3.056, 21.71], [4.039, 6.152, 19.69], [2.44, 1.208, 19.984], [8.923, 8.303, 23.665], [7.706, 9.68, 16.02], [10.22, 3.051, 23.293], [2.308, 8.304, 22.192], [4.972, 3.052, 23.294], [6.443, 10.052, 21.902], [8.339, 6.618, 15.934], [5.58, 4.014, 14.482], [8.972, 6.551, 21.707], [8.981, 9.946, 19.619], [8.922, 1.305, 23.664], [10.22, 6.551, 23.292], [10.221, 10.051, 23.294], [7.557, 1.302, 22.189], [1.119, 6.981, 19.014], [2.56, 8.135, 19.98], [3.822, 2.705, 19.513], [4.861, 4.422, 19.28], [8.972, 10.051, 21.707], [3.674, 8.305, 23.668], [0.887, 8.391, 15.443], [8.288, 0.779, 14.877], [3.673, 4.808, 23.669], [2.307, 4.805, 22.193], [3.815, 7.934, 16.979], [3.433, 2.623, 17.591], [0.864, 4.802, 23.715], [3.673, 1.305, 23.667], [8.923, 4.804, 23.666], [1.195, 6.554, 21.904], [8.01, 8.032, 17.318], [8.973, 3.052, 21.706], [6.116, 8.301, 23.713], [1.489, 8.264, 17.418], [6.445, 3.051, 21.904], [8.047, 0.306, 17.768], [4.971, 10.051, 23.294], [7.219, 2.058, 18.448], [2.931, 8.206, 15.21], [6.116, 1.302, 23.716], [9.882, 9.641, 15.89], [1.194, 3.052, 21.906], [1.194, 10.054, 21.905], [7.558, 4.802, 22.189], [6.148, 2.198, 16.722], [2.307, 1.303, 22.193], [7.55, 6.592, 18.971], [7.814, 8.339, 20.031], [7.557, 8.302, 22.19], [1.796, 10.052, 18.893], [2.118, 5.08, 20.024], [7.727, 4.817, 20.024], [3.722, 10.053, 21.709], [4.971, 6.551, 23.293], [6.443, 6.552, 21.902], [3.723, 6.555, 21.709], [5.238, 7.022, 15.977], [7.892, 1.186, 20.125], [0.865, 8.302, 23.717], [0.155, 8.068, 13.242], [3.78, 9.783, 17.903], [4.487, 1.001, 17.008], [5.574, 7.059, 18.847], [9.869, 6.035, 18.85], [0.865, 1.301, 23.717], [9.017, 2.929, 18.032], [6.116, 4.801, 23.715], [7.455, 5.423, 17.241], [10.296, 6.654, 15.59], [1.357, 10.292, 14.332], [0.908, 2.209, 15.172], [0.025, 0.608, 18.861], [8.423, 7.152, 12.641], [5.186, 8.31, 14.161], [7.808, 8.215, 14.55], [5.284, 4.754, 16.674], [3.563, 1.227, 15.161], [9.741, 4.049, 19.736], [0.154, 8.726, 19.551], [5.301, 1.506, 19.074], [3.024, 6.34, 17.937], [9.823, 0.221, 13.435], [10.045, 1.292, 16.859], [5.745, 10.077, 15.772], [0.671, 3.998, 13.75], [6.155, 1.676, 14.338], [1.691, 0.469, 16.881]]}, "structure_after_r2SCAN": {"cell_angstrom": [10.5, 10.5, 29.0], "elements": "O Si O Si O O O O O O Si O Si O O O O Si O Si O O O Si O O Si O O O O Si Si Si O O Si O Si O O O O O O O Si Si Si O Si O Si Si O Si O O O O Si O Si Si O O O O O O Si O O Hf O O Hf Hf Hf Hf O Hf O O Hf O Hf Hf Hf Hf O Hf O O O Hf O O Hf Hf O O O O O O O O O O O Hf Hf O O O O O Hf O Hf Hf O Hf Hf O O O Hf O O O O O O O Hf O O O O O O O O O O Sm Ca O Ca O Sm O O O Sm Sm O Ca Ca O", "tags": "011100111010010010100100011001100000111000110001110100000111101111111011211212222112122221111221122112222122121211212221211211122221121111121211111111111111111111", "positions_angstrom": [[3.092, 1.121, 7.649], [1.182, 7.489, 11.934], [5.312, 5.948, 9.868], [5.402, 1.014, 10.826], [2.183, 6.984, 5.858], [3.866, 6.94, 7.898], [1.836, 2.23, 9.668], [9.721, 8.687, 9.147], [2.349, 0.773, 11.749], [9.058, 6.115, 8.567], [2.819, 9.968, 10.822], [5.565, 9.463, 7.491], [1.804, 0.98, 8.614], [0.156, 6.952, 10.741], [3.583, 2.873, 5.835], [0.832, 9.074, 6.496], [8.946, 0.721, 9.798], [8.568, 6.41, 7.057], [1.938, 10.101, 9.462], [7.041, 9.083, 8.052], [3.903, 4.361, 8.132], [8.991, 9.29, 11.647], [1.005, 6.893, 8.169], [4.42, 4.039, 6.618], [9.868, 6.897, 6.167], [6.266, 7.354, 12.039], [6.88, 4.292, 13.481], [9.535, 0.22, 5.488], [8.294, 2.97, 8.118], [10.233, 2.235, 12.496], [4.386, 10.196, 10.487], [8.001, 0.454, 6.021], [0.483, 0.132, 6.223], [3.167, 1.306, 6.044], [6.786, 10.088, 5.283], [8.024, 4.979, 6.434], [2.834, 5.171, 11.638], [6.691, 4.856, 11.925], [9.079, 3.284, 12.089], [7.524, 7.674, 7.299], [7.779, 2.079, 5.842], [0.487, 0.898, 7.67], [7.248, 9.089, 9.644], [9.645, 4.779, 12.363], [7.997, 10.326, 7.55], [5.934, 3.531, 6.824], [3.774, 6.914, 6.254], [8.008, 2.049, 9.493], [2.702, 2.227, 11.052], [2.363, 8.52, 11.453], [7.532, 3.424, 6.766], [4.261, 5.581, 12.229], [3.947, 5.738, 9.005], [5.308, 9.598, 5.894], [4.627, 8.132, 5.542], [0.841, 7.464, 6.646], [4.285, 0.281, 5.476], [6.458, 1.515, 9.635], [4.295, 2.27, 10.827], [6.109, 0.718, 12.192], [8.745, 9.636, 10.106], [4.343, 5.45, 5.79], [10.233, 7.142, 9.172], [5.644, 6.001, 11.464], [8.454, 3.1, 10.62], [1.797, 6.068, 12.498], [2.372, 3.614, 11.909], [2.74, 5.591, 10.083], [7.87, 3.021, 13.199], [1.712, 0.873, 5.412], [2.245, 0.752, 15.16], [7.738, 5.473, 14.178], [3.894, 2.801, 21.534], [4.201, 5.933, 19.513], [2.627, 0.972, 19.811], [9.095, 8.047, 23.488], [7.903, 9.482, 15.901], [10.392, 2.796, 23.116], [2.48, 8.049, 22.016], [5.144, 2.797, 23.118], [6.615, 9.797, 21.726], [8.525, 6.417, 15.815], [5.66, 3.787, 14.335], [9.144, 6.296, 21.53], [9.152, 9.703, 19.449], [9.094, 1.05, 23.488], [10.391, 6.296, 23.116], [10.393, 9.796, 23.117], [7.728, 1.047, 22.013], [1.276, 6.758, 18.831], [2.747, 7.877, 19.798], [4.005, 2.469, 19.36], [5.026, 4.197, 19.144], [9.144, 9.796, 21.531], [3.846, 8.05, 23.492], [1.1, 8.19, 15.29], [8.456, 0.616, 14.793], [3.845, 4.553, 23.492], [2.479, 4.55, 22.017], [4.02, 7.691, 16.849], [3.625, 2.415, 17.438], [1.036, 4.547, 23.538], [3.845, 1.05, 23.491], [9.095, 4.548, 23.489], [1.366, 6.299, 21.727], [8.241, 7.832, 17.185], [9.145, 2.797, 21.53], [6.288, 8.046, 23.536], [1.664, 8.057, 17.254], [6.617, 2.796, 21.728], [8.223, 0.099, 17.633], [5.143, 9.796, 23.117], [7.413, 1.866, 18.322], [3.134, 7.954, 15.064], [6.287, 1.046, 23.539], [10.084, 9.442, 15.694], [1.366, 2.797, 21.729], [1.366, 9.799, 21.728], [7.73, 4.547, 22.013], [6.334, 2.007, 16.598], [2.478, 1.048, 22.017], [7.747, 6.336, 18.841], [7.986, 8.1, 19.86], [7.728, 8.047, 22.013], [1.994, 9.806, 18.751], [2.218, 4.841, 19.823], [7.92, 4.559, 19.854], [3.894, 9.798, 21.533], [5.142, 6.296, 23.116], [6.615, 6.296, 21.726], [3.895, 6.3, 21.532], [5.421, 6.79, 15.831], [8.075, 0.949, 19.959], [1.037, 8.047, 23.54], [0.294, 8.05, 13.135], [3.973, 9.545, 17.768], [4.684, 0.772, 16.891], [5.732, 6.824, 18.67], [10.008, 5.853, 18.626], [1.037, 1.046, 23.54], [9.193, 2.739, 17.888], [6.287, 4.546, 23.538], [7.621, 5.217, 17.093], [10.481, 6.409, 15.326], [1.659, 10.05, 14.217], [1.171, 1.992, 14.94], [0.225, 0.354, 18.714], [8.555, 6.966, 12.518], [5.352, 8.149, 14.071], [7.95, 8.006, 14.461], [5.452, 4.507, 16.545], [3.826, 1.031, 15.008], [10.07, 3.81, 19.626], [0.335, 8.478, 19.397], [5.482, 1.27, 18.926], [3.191, 6.098, 17.749], [10.071, 0.089, 13.324], [10.246, 1.136, 16.679], [5.936, 9.871, 15.66], [0.77, 3.955, 13.784], [6.316, 1.481, 14.242], [1.956, 0.287, 16.728]]}, "notes_on_the_results": {"known_limit": "Where our DFT code holds a lanthanide's 4f shell in the core, it uses pslibrary's PAW files with an added f projector. That projector was set by agreement with VASP, so a repeat in VASP isn't wholly independent. "}, "run_times": ["melt and quench of 2 cells with the learned potential PET-MAD, 64 runs (162 atoms): 2,143 to 5,808 s each on 4 vCPUs (AMD EPYC, Intel Xeon).", "r²SCAN relaxation in our DFT code, 128 runs (162 atoms): 126 to 911 s each on 16 vCPUs (AMD EPYC, Intel Xeon).", "HSE06 single point in our DFT code, 4 runs (162 atoms): 661 to 1,191 s each on 16 vCPUs (AMD EPYC, Intel Xeon)."]}